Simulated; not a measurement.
{"formula": "LaV3O9", "space_group": "C222_1", "property": "piezoelectric response", "method": {"name": "r²SCAN, from the Berry phases and stresses of strained cells, the Born charges and the vibrations at Γ, at 0 K", "program": "dft", "known_error": "In our tests of r²SCAN on three crystals like wurtzite, d₃₃ was 2 to 20% from the measured one, and a soft crystal's coefficients, or those whose electrons' and atoms' parts largely cancel, can be much further off."}, "notes": ["The coefficients are the independent ones of one domain, in Voigt's notation, with x along a and y in the plane of a and b. e is for a held strain, and d for a free crystal. Both change sign in the inverted crystal.", "The remaining notes are on the crystal's structure and ground state.", "In our tests on thirteen oxides of pentavalent V, the gap in r²SCAN was from 13% narrower than the measured one to 30% wider, and more often wider."], "caution": "Some of these results are doubtful; see the notes after them.", "structure": {"cell": {"a": 9.054, "b": 11.967, "c": 7.758}, "sites": [["La", "4a", 0.1125, 0, 0], ["V", "4a", 0.7482, 0, 0], ["V", "8c", 0.02, 0.3226, 0.4645], ["O", "4b", 0, 0.3672, 0.25], ["O", "8c", 0.0053, 0.186, 0.4776], ["O", "8c", 0.1349, 0.3883, 0.9361], ["O", "8c", 0.1414, 0.0221, 0.6696], ["O", "8c", 0.1799, 0.3704, 0.537]], "relaxed_in": "r²SCAN", "starting_structure": "a calculated one from the Alexandria database"}, "values": {"largest_longitudinal_e_C_per_m2": 0.02, "largest_longitudinal_d_pC_per_N": 1.9, "largest_shear_d_pC_per_N": 9.7, "size_of_hydrostatic_d_pC_per_N": 0.0, "largest_longitudinal_g_mV_m_per_N": 19.8, "largest_thickness_coupling_k2_percent": 0.0, "largest_shear_thickness_coupling_k2_percent": 0.4, "largest_clamped_film_e31f_C_per_m2": 0.09, "largest_harvesting_figure_GPa": 0.09, "e_C_per_m2": {"e14": -0.08, "e25": -0.05, "e36": 0.08}, "d_pC_per_N": {"d14": -9.7, "d25": -3.6, "d36": 3.6}, "elastic_constants_GPa": {"C11": 117, "C12": 41.9, "C13": 12.7, "C22": 75.7, "C23": 3.1, "C33": 69.7, "C44": 8.1, "C55": 13.0, "C66": 23.1}}, "ground_state": {"method": "r²SCAN", "program": "dft", "energy_above_hull_meV_per_atom": 34, "magnetic_order": "none"}, "notes_on_the_results": {"notes": ["The longitudinal e is largest in size along (x, y, z) = (0.58, 0.58, 0.58), at −0.02 C/m². Of that, +0.14 comes from the electrons with the atoms held, and −0.16 from the atoms' shifts, to which the vibration at 751 cm⁻¹ (75% O and 25% V, by kinetic energy) gives −0.11.", "A plate's most nearly longitudinal thickness vibration has a coupling k² of under 0.1%, however the plate is cut. A shear thickness vibration's k² is up to 0.4%, with the normal along (x, y, z) = (0.66, 0.75, 0.00). Its motion is along (x, y, z) = (0.00, 0.00, 1.00), with an e of 0.06 C/m² in size and a stiffness at zero field of 10.2 GPa. The static permittivity along that normal is 10.9.", "In a film that its substrate holds in the plane, the transverse coefficient e₃₁,f, which is the charge on its faces for a stretch in the plane, is up to 0.09 C/m² in size, with the film's normal along (x, y, z) = (0.74, 0.52, 0.42). With that normal, e₃₁,f is +0.09 C/m² for a stretch along (x, y, z) = (−0.16, −0.47, 0.87), against −0.05 for one across that. Of the +0.09, −0.19 comes from the electrons with the atoms held, and +0.28 from the atoms' shifts, to which the vibration at 760 cm⁻¹ (71% O and 29% V, by kinetic energy) gives +0.24. The harvesting figure e₃₁,f²/ε is up to 0.09 GPa, with the normal along (x, y, z) = (0.72, 0.53, 0.44), where the film's relative permittivity is 10.8.", "In size, the largest longitudinal d is 1.9 pC/N, along (x, y, z) = (0.58, 0.58, 0.58). The largest voltage coefficient g of a plate with electrodes on its faces, which is d over the free crystal's permittivity, both along its normal, is 19.8 mV m/N, along (x, y, z) = (0.57, 0.57, 0.59). The largest shear coefficient of any cut is 9.7 pC/N in size, with the field along a, and the shear in the plane normal to the field. The crystal isn't polar, so an equal pressure on all sides gives no polarisation.", "No total e here reaches 0.1 C/m², and two programs' values can differ by 0.02 C/m², so e and the figures that follow from it are rough.", "The lowest vibration at Γ, at 23 cm⁻¹, is too near zero to tell whether the crystal would distort.", "The remaining notes are on the crystal's structure and ground state.", "Another structure of this formula, one from the Materials Project in space group P2_1/m, lies 19 meV per atom below the crystal."]}, "run_times": {"this_property": ["r²SCAN DFPT Γ-point phonons, permittivity and Born charges with their ground state (26 atoms, 3×3×3 k-mesh, further k-points of its own for the field's response): 2.1 min on 16 vCPUs (AMD EPYC).", "r²SCAN single point with Berry-phase polarisation (26 atoms, 4×4×4 k-mesh): 53 s on 4 vCPUs (Intel Xeon).", "r²SCAN single point with Berry-phase polarisation, 6 runs (26 atoms, 4×4×4 k-mesh): 13 to 40 s each on 16 vCPUs, summing to 2.6 min.", "Together these used 80 vCPU-minutes."]}}